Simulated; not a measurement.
{"fragment": "Al(CH3)F", "formula": "AlCH3F", "face": "Ni₂Al₃(10-11)", "about": "Part of a network of reactions for the thermal atomic layer deposition of Ni2Al3 on itself. The slab was cut from the crystal at rev-vdW-DF2's lattice (a = 4.023, c = 4.895 Å), and is 8.5 Å thick, with its lowest 56% of atoms held and Al outermost. In rev-vdW-DF2 it had the lowest surface energy of 27 endings of 9 low-index faces that aren't polar, each in its smallest cell, at chemical potentials midway between those of the film's equilibria with its two neighbouring solids. In rev-vdW-DF2's tests of this slab with Cl, CO and an adatom, a finer k-mesh than the energies' moved an energy of adsorption by up to 0.01 eV (0.9%), a wider cell (where the site was the same) by 0.01 eV (0.9%), and more held layers by 0.04 eV (2.9%), where the percentages are of those energies' mean size.", "method": "Plane-wave PAW DFT. rev-vdW-DF2 made the structures and vibrations, from starts that learned potentials proposed, and r²SCAN+rVV10, optB88-vdW and RPBE are single points on those structures. optB88-vdW is close kin to rev-vdW-DF2, so their agreement shows little, and RPBE has no dispersion, so it binds large fragments too weakly. A star marks what is adsorbed. Each fragment is alone in its cell on a clean face, where a film that grows is crowded and rough. Energies are electronic, with no zero-point energy unless they say so. The slab is Al60Ni30, with its lowest 50 atoms held, in a cell of 1.21 nm² by 25 Å, with a dipole correction. Its k-mesh is 2×2 shifted for structures and 3×3 for energies, which are extrapolated from a Gaussian smearing of 0.2 eV. Each energy had a search for lower electronic states. rev-vdW-DF2's also tested for a magnet, and the other methods have spin only where it found one. Free molecules and solids were relaxed in rev-vdW-DF2 too, in cells and meshes of their own, and each method has one cutoff for them and the slab. Atoms count as bonded within 1.22 times the sum of their covalent radii plus 0.1 Å, and hollows of different stacking aren't told apart. Wavenumbers are with the slab held still, so by the reduced mass the stretch of a bond to one of its atoms is too low, by up to about half where that atom is much the lighter.", "search": "The learned potential PET-MAD relaxed 112 starts, which were made by docking it at random sites. It then tried 64 changes to the lowest. Another learned potential relaxed 144 more starts. DFT relaxed 3 of the proposed structures.", "known_errors": ["Against 9 binding energies of H, O and small molecules on Ru, Rh and Ir, derived from measurements, the mean absolute error was 0.33 eV (29% of the mean size) in rev-vdW-DF2, 0.49 (43%) in r²SCAN+rVV10, 0.33 (29%) in optB88-vdW and 0.29 (25%) in RPBE. In rev-vdW-DF2, all of them were too strong. RPBE's error is mostly that of NH₃ and two alkanes, which it binds too weakly or not at all. In rev-vdW-DF2, 7 differences between them of over 0.2 eV (0.61 on average) were 25% off, and 100% had the right sign. So rev-vdW-DF2 missed our pass mark (0.2 eV and 25%, with differences under 50% off and 85% right in sign). Trends between faces are barely tested. No measured case had a halogen, a precursor or a large ligand, or was on Mo or a compound.", "In all 26 whole reactions that were checked against tabulated enthalpies (of metal halides, carbonyls and RuO₄), all four methods put the way from the gaseous precursor to the film too far uphill, by a mean 1.6 to 1.9 eV a molecule (47% to 57% of the mean size). Their spread doesn't show this error, and how it's shared among the steps is unknown.", "A random 75 early fragments were searched again, about three times as hard and from another seed. In rev-vdW-DF2 that found a state over 0.1 eV lower (3% of a mean formation energy) in 6 of them, by at most 0.8 eV. The larger ones among them had had about 50 to 65 starts on PET-MAD, where later ones have 112."], "first_starts_that_became_something_else_on_PET-MAD": {"AlF* + CH3*": 4}, "formation_energy_eV": {"reaction": "Al(solid) + CH4(g) + HF(g) → Al(CH3)F* + H2(g)", "rev-vdW-DF2": -1.86, "r²SCAN+rVV10": -1.97, "optB88-vdW": -2.09, "RPBE": -1.41, "range": "0.68 eV, 37% of their mean size (0.23 eV without RPBE)", "signs": "agree"}, "in_rev-vdW-DF2": {"bonded": "Al to 4 Al; F to 1 Al", "bonds_to_the_slab_Å": {"Al1–Al(s)": [2.69, 2.76, 2.76, 2.79], "F6–Al(s)": [1.84]}, "own_bonds_Å": {"Al1–C2": 1.96, "C2–H3": 1.1, "C2–H4": 1.1, "C2–H5": 1.1, "Al1–F6": 1.9}, "bader_charge_e": -0.48, "bader_charges_e": {"Al1": 1.2, "C2": -0.71, "H3": -0.0, "H4": 0.0, "H5": 0.0, "F6": -0.98}, "work_function_eV": {"clean": 3.87, "with_it": 4.08}, "largest_move_of_a_slab_atom_Å": 0.29, "poses_and_their_eV_above_it_on_the_structures_mesh": [["Al to 4 Al; F to 1 Al", 0.0], ["Al to 4 Al; F to 1 Al", 0.11]], "structure_Å": "Al1 0.00 0.00 2.00; C2 -0.19 -0.34 3.93; H3 -0.76 -1.26 4.12; H4 0.80 -0.44 4.40; H5 -0.71 0.50 4.42; F6 0.97 1.64 1.93; Al(s) -1.69 1.01 0.07; Al(s) 1.69 -1.00 0.07; Al(s) 1.04 1.74 0.10; Al(s) -0.95 -1.59 0.06"}, "run_times": ["a search for a fragment's poses with the learned potential PET-MAD (96 atoms): 636 s on 16 vCPUs (Intel Xeon).", "relaxations with a learned potential, and not DFT (96 atoms): 41 s on one shared H100.", "rev-vdW-DF2 relaxation of a slab, 4 runs (90 to 96 atoms): 31 to 446 s each on 16 vCPUs (AMD EPYC, Intel Xeon).", "rev-vdW-DF2 single point on a slab, with a search for lower electronic states, 3 runs (90 to 96 atoms): 43 to 650 s each on 16 vCPUs (AMD EPYC, Intel Xeon).", "r²SCAN+rVV10 single point on a slab, with a search for lower electronic states, 2 runs (90 to 96 atoms): 135 to 187 s each on 16 vCPUs (AMD EPYC, Intel Xeon).", "optB88-vdW single point on a slab, with a search for lower electronic states, 2 runs (90 to 96 atoms): 32 to 62 s each on 16 vCPUs (AMD EPYC).", "RPBE single point on a slab, with a search for lower electronic states, 2 runs (90 to 96 atoms): 42 to 53 s each on 16 vCPUs (AMD EPYC, Intel Xeon).", "rev-vdW-DF2 force constants of an adsorbate by finite differences in the DFT code (96 atoms): 425 s on 16 vCPUs (AMD EPYC)."]}